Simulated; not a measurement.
{"formula": "CaMgSiO4", "space_group": "Pnma", "property": "the elastic constants, and the bulk, shear and Young's moduli", "method": {"name": "small strains, starting from the crystal as relaxed in BEEF-vdW", "program": "VASP 6.6.1", "run_in": "BEEF-vdW", "as_run": ["VASP strained the relaxed crystal, in BEEF-vdW."], "in_general": "The cell is strained slightly along each independent direction, its atoms are relaxed, and the elastic constants are read from the stresses, in the ground state's own method and magnetic order. The moduli are Hill's means for a dense polycrystal at 0 K. They say how a perfect crystal gives at first, and nothing of when it yields or breaks. Our DFT code, VASP or ABINIT gives the forces and stresses, and our own scripts fit the constants to them. Outside our DFT code they also relax the atoms, and they correct VASP's stress for its cutoff."}, "notes": ["VASP strained the relaxed crystal, in BEEF-vdW."], "values": {"bulk_modulus_in_GPa": 97, "shear_modulus_in_GPa": 54, "Young's_modulus_in_GPa": 137}, "structure": {"cell": {"a": 11.24, "b": 6.447, "c": 4.882}, "sites": [["Ca", "4c", 0.2222, 0.25, 0.4789], ["Mg", "4a", 0, 0, 0], ["Si", "4c", 0.4183, 0.25, 0.91], ["O", "4c", 0.0504, 0.25, 0.7475], ["O", "4c", 0.4222, 0.25, 0.2437], ["O", "8d", 0.1475, 0.5456, 0.2718]], "relaxed_in": "BEEF-vdW", "starting_structure": "a measured one from the Crystallography Open Database"}, "notes_on_the_results": {"notes": ["Elastic constants in GPa (atoms relaxed under strains of about 1%, x along a and y in the plane of a and b): C₁₁ = 143, C₁₂ = 68.0, C₁₃ = 51.2, C₂₂ = 170, C₂₃ = 60.8, C₃₃ = 207, C₄₄ = 57.2, C₅₅ = 56.2, C₆₆ = 48.5.", "A polycrystal, by Hill's mean: bulk modulus 96.9 GPa, shear modulus 54.3 GPa, Young's modulus 137 GPa, Poisson's ratio 0.26."]}, "run_times": {"this_calculation": ["The learned potential PET-OMat, finite-difference Hessian to precondition DFT's relaxation, 7 runs (28 atoms): 9 to 12 s each on 4 vCPUs (Intel Xeon), summing to 79 s.", "VASP, BEEF-vdW relaxation in a fixed cell for the elastic constants, 7 runs (28 atoms, 60 k-points): from 3.4 min (2 steps) to 13 min (3 steps) on 32 vCPUs (AMD EPYC), summing to 65 min.", "Together these used 35 vCPU-hours."]}}